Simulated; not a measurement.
{"formula": "Ba2YWO6", "space_group": "C2/m", "property": "band gap", "method": {"name": "HSE06, without phonons or spin–orbit coupling", "program": "dft", "known_error": "In our one test on a magnet of a 4d or 5d metal HSE06's gap was about 2 eV wider than the measured one, and in 44 magnetic insulators of 3d metals it missed by 0.7 eV on average."}, "notes": ["Those differ slightly, which adds to the error of any difference between the runs, and can by itself fail a check.", "Whether the gap is direct is judged in the zone of the magnetic cell, which is twice as large as the crystal's primitive cell and folds its bands.", "Spin–orbit coupling, which is left out, may change this gap.", "An atomic sphere holds only a third to three quarters of a 4d or 5d ion's spin.", "The remaining notes are on the crystal's structure and ground state.", "The gap in r²SCAN+U may be too narrow, but a U on Mo or W can also open a gap in a crystal that is really a metal.", "The magnetic orders were compared without spin–orbit coupling, which is strong on W, and can change which is lowest.", "r²SCAN+U can choose the wrong magnetic order, or give one to a crystal that really has none.", "A U can give moments to a compound with one d electron that really has none, as it does the metal SrVO₃, and VO₂, whose ions really pair."], "caution": "Some of these results are doubtful; see the notes after them.", "structure": {"cell": {"a": 8.467, "b": 8.5, "c": 5.923, "beta": 135.49}, "sites": [["Ba", "4g", 0, 0.2512, 0], ["Y", "2c", 0, 0, 0.5], ["W", "2d", 0, 0.5, 0.5], ["O", "4h", 0, 0.2623, 0.5], ["O", "4i", 0.2496, 0, 0.04], ["O", "4i", 0.2832, 0, 0.5416]], "relaxed_in": "r²SCAN+U (U = 3 eV on W)", "starting_structure": "a calculated one from the Alexandria database"}, "values": {"band_gap_eV": 0.9, "gap_type": "indirect, but nearly direct", "least_direct_gap_eV": 0.93, "band_gap_with_spin_orbit_eV": null, "sizes_of_the_largest_moments_within_atomic_spheres_μB": {"W": 0.4}}, "ground_state": {"method": "r²SCAN+U", "program": "dft", "energy_above_hull_meV_per_atom": 0, "band_gap_eV": 1.01, "band_gap_with_spin_orbit_eV": 1.0, "magnetic_order": "antiferromagnetic"}, "notes_on_the_results": {"notes": ["HSE06 can hold up moments and open a false gap in a compound of a 4d or 5d metal that is really a metal, as many ruthenates and molybdates are.", "HSE06 with spin–orbit coupling isn't set up here for magnets. The change that the coupling makes in r²SCAN+U would leave a gap of 0.89 eV, but what it does to this partly filled shell there needn't hold in HSE06.", "The remaining notes are on the crystal's structure and ground state.", "The lowest calculated mixture of competing phases rests on the fitted energy of W, with which that metal's compounds are usually off by 0.1 eV for each of its atoms, and seldom by over 0.3. Alloys and other metal-rich compounds of W are left out in r²SCAN+U, and one of them might lower the mixture."]}, "run_times": {"this_property": ["HSE06 single point with band energies (20 atoms, 24 k-points, bands at 6 k-points, spin-polarised): 76 s on 16 vCPUs (AMD EPYC).", "PBEsol+U single point, 2 runs (20 atoms, 8 k-points, spin-polarised): 11 to 12 s each on 4 vCPUs (AMD EPYC).", "PBEsol+U search for the lowest filling of the orbitals (20 atoms, 8 k-points, spin-polarised, light settings): 83 s on 4 vCPUs (AMD EPYC).", "HSE06 single point with band energies (20 atoms, 24 k-points, bands at 6 k-points, spin-polarised): 5.6 min on 16 vCPUs (AMD EPYC).", "Together these used 2.0 vCPU-hours."]}}